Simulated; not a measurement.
{"material": "P4/nmm BiOCl(001) on Fm-3m NiSi₂(110)", "what": "A dielectric film's permittivity, and the inverse capacitance of its ideal interface, calculated in r²SCAN+rVV10", "check_against_measurements": "The interface capacitance from this method failed its check against measurements, so it is only an ideal, abrupt interface's and shouldn't be taken for a real device's. On six measured capacitors it did worse than guessing, being about 60 m²/F too low for two of amorphous Al₂O₃, for which sapphire stood in, and from 7 too low to 9 too high for the others. The permittivities were far better than guessing, but also missed the bars that were set beforehand: the static one through a few crystals with soft modes, and the electronic one narrowly.", "cell": {"method": "Both lattices are from r²SCAN+rVV10 in VASP, and the electrode is strained to fit the film. This is the pair's smallest fit, whose faces needn't be those that would grow. The learned potential PET-MAD, with D3's dispersion, relaxed 32 placings and chose the endings and how the two lie. r²SCAN+rVV10 in our DFT code then relaxed the stack to 0.01 eV/Å, within any symmetry that it nearly had, and with the electrode's last 3 Å held where that potential left it. The DFT runs have no spin. It wasn't searched for unstable modes, and nothing tests whether the two would react.", "film": {"bulk_lattice_lengths_A": [3.893, 3.893, 7.352], "atoms": 120, "thickness_between_outer_atoms_A": 34.7, "plane_at_the_interface_before_relaxing": "4 Cl"}, "electrode": {"bulk_lattice_lengths_A": [5.375, 5.375, 5.375], "atoms": 45, "thickness_between_outer_atoms_A": 7.8, "plane_at_the_interface_before_relaxing": "3 Ni and 6 Si", "strain_in_the_plane": "+2.4% and −3.4%"}, "shortest_distance_across": "3.06 Å, from the electrode's Ni to the film's Cl"}, "with_frozen_ions": {"method": "r²SCAN+rVV10, with electrons and then holes drawn in by a charged sheet over the film. The ions are frozen.", "program": "our DFT code", "no_value": "The gate changed the filling of the film's own levels by more than our limit, which is 2% of the added carriers, with both electrons and holes. That says nothing of a real stack's leakage, since this functional's gaps are too narrow and the levels may belong to the film's cut faces."}, "bulk_crystal": {"method": "The dielectric response of the film's bulk crystal in r²SCAN+rVV10, along the film's normal, at 0 K and in a fixed cell", "program": "our DFT code", "known_error": "Against measurements, the electronic value was 5% too high on average (41 crystals). The static one was a median of 5% off (43), but up to 60% too high where a mode is soft, and over three times too high in rutile.", "pressure_at_this_lattice_GPa": -0.1, "static_permittivity": 11.8, "electronic_permittivity": 4.77}, "structure": {"about": "As relaxed above. The first 120 atoms are the film's.", "cell_in_the_plane_A": [[3.893, 0.0], [0.0, 15.572]], "symbols": "Cl Bi O O Bi Cl Cl Bi O O Bi Cl Cl Bi O O Bi Cl Cl Bi O O Bi Cl Cl Bi O O Bi Cl Cl Bi O O Bi Cl Cl Bi O O Bi Cl Cl Bi O O Bi Cl Cl Bi O O Bi Cl Cl Bi O O Bi Cl Cl Bi O O Bi Cl Cl Bi O O Bi Cl Cl Bi O O Bi Cl Cl Bi O O Bi Cl Cl Bi O O Bi Cl Cl Bi O O Bi Cl Cl Bi O O Bi Cl Cl Bi O O Bi Cl Cl Bi O O Bi Cl Cl Bi O O Bi Cl Ni Si Si Ni Si Si Ni Si Si Ni Si Si Ni Si Si Ni Si Si Ni Si Si Ni Si Si Ni Si Si Ni Si Si Ni Si Si Ni Si Si Ni Si Si Ni Si Si Ni Si Si", "positions_A": "1.95 -0.01 51.42; 3.89 1.93 50.05; 3.89 -0.01 48.80; 1.95 1.93 48.80; 1.95 -0.01 47.55; 0.00 1.93 46.22; 1.95 -0.01 44.02; 0.00 1.93 42.69; 0.00 -0.01 41.44; 1.95 1.93 41.44; 1.95 -0.01 40.19; 0.00 1.93 38.86; 1.95 -0.01 36.66; 0.00 1.93 35.34; 0.00 -0.01 34.08; 1.95 1.93 34.08; 1.95 -0.01 32.83; 0.00 1.93 31.50; 1.95 -0.01 29.31; 0.00 1.93 27.98; 0.00 -0.02 26.73; 1.95 1.93 26.73; 1.95 -0.02 25.48; 0.00 1.92 24.14; 1.95 -0.04 21.95; 3.89 1.93 20.65; 3.89 15.56 19.38; 1.95 1.93 19.41; 1.95 0.01 18.13; 0.00 1.95 16.82; 1.95 3.88 51.42; 3.89 5.82 50.05; 3.89 3.88 48.80; 1.95 5.82 48.80; 1.95 3.88 47.55; 0.00 5.82 46.22; 1.95 3.88 44.02; 0.00 5.82 42.69; 0.00 3.88 41.44; 1.95 5.82 41.44; 1.95 3.88 40.19; 0.00 5.82 38.86; 1.95 3.88 36.66; 0.00 5.82 35.34; 0.00 3.88 34.08; 1.95 5.82 34.08; 1.95 3.88 32.83; 0.00 5.82 31.50; 1.95 3.88 29.30; 0.00 5.83 27.98; 0.00 3.88 26.73; 1.95 5.83 26.73; 1.95 3.88 25.48; 0.00 5.83 24.14; 1.95 3.88 21.98; 3.89 5.83 20.65; 3.89 3.88 19.42; 1.95 5.83 19.41; 1.95 3.88 18.17; 0.00 5.81 16.82; 1.95 7.77 51.42; 3.89 9.72 50.05; 3.89 7.77 48.80; 1.95 9.72 48.80; 1.95 7.77 47.55; 0.00 9.72 46.22; 1.95 7.77 44.02; 0.00 9.72 42.69; 0.00 7.77 41.44; 1.95 9.72 41.44; 1.95 7.77 40.19; 0.00 9.72 38.86; 1.95 7.77 36.66; 0.00 9.72 35.34; 0.00 7.77 34.08; 1.95 9.72 34.08; 1.95 7.77 32.83; 0.00 9.72 31.50; 1.95 7.77 29.31; 0.00 9.72 27.98; 0.00 7.77 26.73; 1.95 9.72 26.73; 1.95 7.77 25.48; 0.00 9.72 24.14; 1.95 7.80 21.95; 3.89 9.72 20.60; 0.00 7.77 19.38; 1.95 9.73 19.34; 1.95 7.75 18.13; 0.00 9.67 16.72; 1.95 11.66 51.42; 3.89 13.61 50.05; 3.89 11.66 48.80; 1.95 13.61 48.80; 1.95 11.66 47.55; 0.00 13.61 46.22; 1.95 11.66 44.02; 0.00 13.61 42.69; 0.00 11.66 41.44; 1.95 13.61 41.44; 1.95 11.66 40.19; 0.00 13.61 38.86; 1.95 11.66 36.66; 0.00 13.61 35.34; 0.00 11.66 34.08; 1.95 13.61 34.08; 1.95 11.66 32.83; 0.00 13.61 31.50; 1.95 11.66 29.31; 0.00 13.61 27.98; 0.00 11.66 26.73; 1.95 13.61 26.73; 1.95 11.66 25.48; 0.00 13.60 24.14; 1.95 11.66 21.92; 3.89 13.61 20.60; 0.00 11.66 19.32; 1.95 13.60 19.34; 1.95 11.66 18.10; 0.00 13.66 16.72; 0.00 3.88 6.11; 1.95 2.53 6.00; 1.95 15.61 6.00; 1.95 1.28 8.06; 0.00 15.57 7.92; 0.00 2.57 7.92; 0.00 3.88 9.90; 1.95 2.58 9.90; 1.95 15.54 9.89; 1.95 1.27 11.75; 0.00 15.56 11.87; 0.00 2.56 11.84; 0.00 3.88 13.67; 1.95 2.54 13.74; 1.95 0.05 13.78; 0.00 14.26 6.11; 1.95 12.91 6.00; 1.95 10.42 6.00; 1.95 11.66 8.06; 0.00 10.38 7.92; 0.00 12.95 7.92; 0.00 14.26 9.90; 1.95 12.97 9.89; 1.95 10.36 9.89; 1.95 11.66 11.74; 0.00 10.37 11.86; 0.00 12.95 11.86; 0.00 14.26 13.73; 1.95 12.90 13.74; 1.95 10.43 13.74; 0.00 9.07 6.11; 1.95 7.72 6.00; 1.95 5.23 6.00; 1.95 6.47 8.06; 0.00 5.19 7.92; 0.00 7.76 7.92; 0.00 9.07 9.90; 1.95 7.78 9.89; 1.95 5.17 9.90; 1.95 6.49 11.75; 0.00 5.20 11.84; 0.00 7.77 11.87; 0.00 9.07 13.73; 1.95 7.70 13.78; 1.95 5.22 13.74"}, "run_times": ["structure search with the learned potential PET-MAD and D3 (165 atoms): 307 s on 16 vCPUs (AMD EPYC).", "r²SCAN+rVV10 relaxation of the stack in our DFT code (165 atoms): 534 s on 16 vCPUs (AMD EPYC).", "r²SCAN+rVV10 gating of the stack with frozen ions in our DFT code, 2 runs (165 atoms): 845 to 926 s each on 16 vCPUs (AMD EPYC).", "r²SCAN+rVV10 dielectric response of the bulk crystal in our DFT code (6 atoms): 39 s on 16 vCPUs (AMD EPYC)."]}